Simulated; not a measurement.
{"formula": "Sr3CoIrO6", "space_group": "C2/c", "property": "Bader charges", "method": {"name": "r²SCAN+U (U = 2.3 eV on Co), with Bader's analysis of the density", "program": "our DFT code", "known_error": "In our tests on over 100 crystals, our DFT code's and VASP's mean charges of an element differed by 0.01 e in the median, and by about 0.3 e at most, in perchlorates, where our DFT code's match a calculation with all the electrons."}, "notes": ["A Bader charge is not an oxidation state: in a salt it's usually smaller, and in an alloy it also counts how the atoms share the space.", "Our own script averages the atoms' charges, and gives any maximum of the density on a bond between two like atoms of a non-metal or metalloid to those atoms.", "The values leave out spin–orbit coupling.", "The remaining notes are on the crystal's structure and ground state.", "The ground state's two gaps alone don't show whether spin–orbit coupling has inverted the bands.", "The magnetic orders were compared without spin–orbit coupling, which is strong on Ir, and can change which is lowest.", "r²SCAN+U can choose the wrong magnetic order, or give one to a crystal that really has none.", "With a U, an order of the d orbitals can distort a crystal far more than it really does."], "caution": "The crystal's structure or ground state is in some doubt; see the notes after the results.", "structure": {"cell": {"a": 9.39, "b": 9.62, "c": 6.605, "beta": 93.19}, "sites": [["Sr", "4e", 0, 0.113, 0.25], ["Sr", "8f", 0.1822, 0.4308, 0.3826], ["Co", "4e", 0, 0.7436, 0.25], ["Ir", "4c", 0.25, 0.25, 0], ["O", "8f", 0.0564, 0.3453, 0.0289], ["O", "8f", 0.1267, 0.0889, 0.9073], ["O", "8f", 0.2289, 0.3189, 0.7141]], "relaxed_in": "r²SCAN+U (U = 2.3 eV on Co)", "starting_structure": "a calculated one from the Materials Cloud three-dimensional crystals database, as copied in the data set Massive Atomic Diversity"}, "values": {"mean_charges_e": {"Sr": 1.59, "Co": 1.3, "Ir": 1.61, "O": -1.28}, "mean_basin_volumes_Å3": {"Sr": 15.9, "Co": 11.1, "Ir": 11.7, "O": 13.1}}, "ground_state": {"method": "r²SCAN+U", "program": "our DFT code", "energy_above_hull_meV_per_atom": 0, "magnetic_order": "ferromagnetic", "kind_of_order_is_decided_in_this_method": false}, "notes_on_the_results": {"notes": ["The remaining notes are on the crystal's structure and ground state.", "The crystal's relaxation began in space group R-3c with 22 atoms in the primitive cell, and didn't keep that symmetry.", "The magnetic order is undecided, since the lowest states are too close to rank with confidence.", "The crystal has moments on Ir, which has no U, and in our tests on such compounds the gap in r²SCAN+U was typically a third of HSE06's."]}, "run_times": {"this_property": ["Our DFT code, r²SCAN+U single point with Bader charges (22 atoms, 128 k-points, spin-polarised): 39 s on 16 vCPUs (AMD EPYC)."]}}